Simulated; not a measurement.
{"formula": "Ca8Pd3Au2", "space_group": "Cmmm", "property": "relaxed structure and formation energy", "method": {"name": "r²SCAN", "program": "dft", "known_error": "On alloys and other crystals with few anions or none in our tests, it missed measured formation enthalpies by 0.05 eV per atom and volumes by 1.5% on average. Its competing phases and elements may have used any of our builds. Put on one zero, their energies agreed within 0.13 meV per atom in nine of ten, but about one magnetic run in fifty ended in another state."}, "notes": ["A learned potential took the relaxation's first steps, and DFT finished it. No distortion of lower symmetry was looked for, except any that an order of spins or orbitals brings, so the crystal may be unstable against one.", "The values with spin–orbit coupling rest on a further run, with no atom moved. All the others leave it out.", "The hull is built from a list of measured and predicted phases of these elements, in the same method. Most of those were relaxed by a learned potential and then loosely by DFT, which in a few left the potential's cell as it was.", "In our tests the cohesive energies of 22 transition metals missed by 0.4 eV per atom on average, and a compound carries its elements' errors in proportion.", "The states at the Fermi level are averaged over about 0.1 eV.", "A label such as Ca1 counts that element's sites, in the structure's order.", "The formation energy is relative to fcc Ca, fcc Pd (ferromagnetic in r²SCAN, unlike the real metal; the moments lower that metal by about 10 meV per Pd atom) and fcc Au.", "Our list of phases has no other structure of this formula, so none was compared."], "values": {"formation_energy_eV_per_atom": -0.603, "energy_above_hull_meV_per_atom": 51, "cohesive_energy_eV_per_atom": 3.36, "band_gap_eV": 0.0, "states_at_fermi_level_per_eV_per_atom": 0.39, "unenhanced_sommerfeld_coefficient_mJ_per_K2_per_mol_of_atoms": 0.92, "density_g_per_cm3": 4.81, "volume_Å3_per_atom": 27.48, "magnetic_order": "none", "formation_energy_with_spin_orbit_eV_per_atom": -0.608, "band_gap_with_spin_orbit_eV": 0.0, "states_at_fermi_level_with_spin_orbit_per_eV_per_atom": 0.4, "dimensions_of_bonding": 3, "is_polar": false, "nearest_neighbours_Å": {"Ca–Pd": 3.02, "Ca–Au": 3.09}, "neighbours": {"Ca1": "2 Pd at 3.07 Å, 2 Au at 3.10 Å and 6 Ca (1 at 3.46, 4 at 3.55 and 1 at 3.65 Å)", "Ca2": "4 Pd (2 at 3.02 and 2 at 3.05 Å), 2 Au at 3.10 Å and 6 Ca (1 at 3.46, 4 at 3.53 and 1 at 3.65 Å)", "Ca3": "3 Pd (1 at 3.03 and 2 at 3.05 Å), 2 Au at 3.09 and 3.11 Å and 6 Ca at 3.45 to 3.66 Å", "Pd1": "8 Ca (4 at 3.03 and 4 at 3.05 Å), 4 Pd at 3.52 Å and 2 Au at 3.56 Å", "Pd2": "8 Ca (2 at 3.02, 4 at 3.05 and 2 at 3.07 Å) and 2 Pd at 3.52 Å", "Au": "8 Ca (2 at 3.09, 4 at 3.10 and 2 at 3.11 Å) and 1 Pd at 3.56 Å"}, "lowest_mixture_of_other_formulas": [{"formula": "Ca5Pd2Au", "space_group": "I4/mcm", "share_of_atoms": 0.615, "formation_energy_eV_per_atom": -0.635, "structure_is_from": "Alexandria"}, {"formula": "Ca3Au2", "space_group": "R-3", "share_of_atoms": 0.192, "formation_energy_eV_per_atom": -0.747, "structure_is_by_analogy": true}, {"formula": "Ca3Pd2", "space_group": "R-3", "share_of_atoms": 0.192, "formation_energy_eV_per_atom": -0.621, "structure_is_from": "the Materials Project"}], "energy_above_that_mixture_meV_per_atom": 51}, "structure": {"cell": {"a": 10.007, "b": 14.228, "c": 5.018}, "sites": [["Ca", "4i", 0, 0.1218, 0], ["Ca", "4i", 0, 0.3785, 0], ["Ca", "8q", 0.2487, 0.3787, 0.5], ["Pd", "2c", 0.5, 0, 0.5], ["Pd", "4g", 0.2529, 0, 0], ["Au", "4j", 0, 0.2501, 0.5]], "relaxed_in": "r²SCAN", "before_relaxation": {"source": "a calculated one from the Alexandria database", "space_group": "Cmmm", "cell": {"a": 10.091, "b": 14.36, "c": 5.032}, "sites": [["Ca", "4i", 0, 0.121, 0], ["Ca", "4i", 0, 0.379, 0], ["Ca", "8q", 0.2486, 0.3791, 0.5], ["Pd", "2c", 0.5, 0, 0.5], ["Pd", "4g", 0.2518, 0, 0], ["Au", "4j", 0, 0.2495, 0.5]]}}, "notes_on_the_results": {"notes": ["No lower state came from starting with parallel spins."]}, "run_times": {"relaxation_and_ground_state": ["The learned potential PET-MAD, first guess at the structure, which DFT may not use (13 atoms): 19 s on 4 vCPUs (AMD EPYC).", "r²SCAN single point, 4 runs (13 atoms): from 18 s (96 k-points, light settings) to 48 s (32 k-points, spin-polarised) on 4 vCPUs (AMD EPYC), summing to 2.2 min.", "r²SCAN single point (13 atoms, 250 k-points): 14 s on 16 vCPUs (AMD EPYC).", "r²SCAN relaxation (13 atoms, 120 k-points, 4 steps): 17 s on 16 vCPUs (AMD EPYC).", "r²SCAN single point with band energies (13 atoms, 120 k-points, bands at 124 k-points): 31 s on 16 vCPUs (AMD EPYC).", "r²SCAN single point with density of states (13 atoms, 54 k-points, 432-point k-mesh for the density of states): 20 s on 16 vCPUs (AMD EPYC).", "r²SCAN+SOC single point with density of states (13 atoms, 54 k-points, 432-point k-mesh for the density of states): 38 s on 16 vCPUs (AMD EPYC).", "Together these used 42 vCPU-minutes."]}}